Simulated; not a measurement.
{"formula": "Bi2Mo2O9", "space_group": "P2_1/c", "property": "relaxed structure and ground state", "method": {"name": "PBE+U (U = 4.38 eV on Mo)", "program": "dft", "in_general": "The crystal is relaxed with density functional theory in a plane-wave PAW code, using PBE+U, with spin. That is PBE, a GGA functional, with Dudarev's U of 2.4 eV on V, 2.8 eV on Cr, 3.9 eV on Mn, 3.5 eV on Fe, 3.32 eV on Co, 6.2 eV on Ni, 4.38 eV on Mo and 6.2 eV on W. DFT starts from a learned potential's guess (PET-MAD or PET-OMat) where that lies near the starting structure, and from the starting structure too where the guess goes far. A few collinear magnetic orders are tried wherever a moment survives, and the relaxation keeps the starting symmetry unless such an order, or an order of the orbitals, lowers it. All this is at 0 K, for perfectly ordered crystals, without zero-point energy, spin–orbit coupling or long-range dispersion forces. Each U acts on the metal's d orbitals, made orthogonal to its neighbours' orbitals. The values are those that Wang et al. use (2021, Sci. Rep. 11, 15496), but we refitted V's, Cr's and Fe's to measured enthalpies, since theirs act on other orbitals and are too strong on these. With a U the d electrons can settle in several states. So where a magnetic ion's electrons have a choice of orbitals, or a magnet has little or no gap, the DFT code searches for the lowest state within the cell. Where its orbitals have less symmetry than the crystal, the atoms are free to follow.", "caveats": ["Spin–orbit coupling, which is left out, may narrow this gap. In our tests on 266 insulators with bismuth, pooled over methods from PBE and r²SCAN to hybrids and G₀W₀, it took 0.45 eV off the gap in the median, and up to 1.7.", "The reference energies of O₂, F₂, Cl₂ and each metal with a U, and most values of U, were fitted to measured formation enthalpies, which may have included this crystal's."]}, "values": {"volume_Å3_per_atom": 15.51, "density_g_per_cm3": 6.21, "formation_energy_eV_per_atom": -1.85, "band_gap_eV": 2.86, "least_direct_gap_eV": 2.9, "magnetic_order": "none"}, "structure": {"cell": {"a": 12.036, "b": 10.994, "c": 17.093, "beta": 134.5}, "sites": [["Bi", "4e", 0.002, 0.1238, 0.2424], ["Bi", "4e", 0.3398, 0.6191, 0.2523], ["Bi", "4e", 0.3451, 0.6248, 0.6055], ["Bi", "4e", 0.3601, 0.1202, 0.5998], ["Mo", "4e", 0.0051, 0.6252, 0.9219], ["Mo", "4e", 0.009, 0.6291, 0.5911], ["Mo", "4e", 0.3262, 0.6231, 0.9171], ["Mo", "4e", 0.3372, 0.1309, 0.9212], ["O", "4e", 0.0766, 0.2426, 0.6763], ["O", "4e", 0.0789, 0.5071, 0.898], ["O", "4e", 0.0878, 0.0073, 0.9045], ["O", "4e", 0.0982, 0.7438, 0.6955], ["O", "4e", 0.1355, 0.204, 0.0333], ["O", "4e", 0.1491, 0.0575, 0.5989], ["O", "4e", 0.1583, 0.568, 0.6026], ["O", "4e", 0.1701, 0.6846, 0.058], ["O", "4e", 0.206, 0.5142, 0.8104], ["O", "4e", 0.2157, 0.2525, 0.8961], ["O", "4e", 0.219, 0.7452, 0.9081], ["O", "4e", 0.2272, 0.0098, 0.8249], ["O", "4e", 0.4249, 0.547, 0.0425], ["O", "4e", 0.4414, 0.0706, 0.0566], ["O", "4e", 0.454, 0.6873, 0.9071], ["O", "4e", 0.4593, 0.1825, 0.9061], ["O", "4e", 0.4661, 0.737, 0.7536], ["O", "4e", 0.4741, 0.0089, 0.7474]], "relaxed_in": "PBE+U (U = 4.38 eV on Mo)", "starting_structure": "a measured one from the Crystallography Open Database", "before_relaxation": {"space_group": "P2_1/c", "cell": {"a": 11.899, "b": 10.813, "c": 16.86, "beta": 134.76}, "sites": [["Bi", "4e", 0.0027, 0.1232, 0.2441], ["Bi", "4e", 0.3408, 0.6228, 0.253], ["Bi", "4e", 0.345, 0.6229, 0.6033], ["Bi", "4e", 0.3566, 0.1209, 0.6002], ["Mo", "4e", 0.0053, 0.625, 0.9216], ["Mo", "4e", 0.0079, 0.6272, 0.5893], ["Mo", "4e", 0.3301, 0.623, 0.9173], ["Mo", "4e", 0.3365, 0.1321, 0.9209], ["O", "4e", 0.075, 0.241, 0.674], ["O", "4e", 0.079, 0.505, 0.899], ["O", "4e", 0.091, 0.006, 0.907], ["O", "4e", 0.098, 0.74, 0.694], ["O", "4e", 0.137, 0.2, 0.038], ["O", "4e", 0.143, 0.056, 0.595], ["O", "4e", 0.158, 0.563, 0.605], ["O", "4e", 0.168, 0.687, 0.056], ["O", "4e", 0.211, 0.512, 0.808], ["O", "4e", 0.214, 0.249, 0.899], ["O", "4e", 0.22, 0.743, 0.909], ["O", "4e", 0.227, 0.011, 0.823], ["O", "4e", 0.432, 0.546, 0.044], ["O", "4e", 0.436, 0.066, 0.053], ["O", "4e", 0.449, 0.692, 0.903], ["O", "4e", 0.453, 0.187, 0.903], ["O", "4e", 0.467, 0.739, 0.752], ["O", "4e", 0.472, 0.007, 0.745]]}}, "measured": ["The calculation began from the structure of COD 1529758 (Chen and Sleight, Journal of Solid State Chemistry, 1986)."], "notes_on_the_results": {"notes": ["Relaxed Bi₂Mo₂O₉: space group P2_1/c, 104 atoms in the primitive cell, 15.51 Å³ per atom, 6.21 g/cm³", "Neighbours: Bi1 has 8 O at 2.38 to 2.58 Å [BiO₈ square antiprism]. Bi2 has 8 O at 2.18 to 2.89 Å. Bi3 has 8 O (3 at 2.21 to 2.30 and 5 at 2.58 to 2.93 Å). Bi4 has 8 O at 2.21 to 2.99 Å. Mo1, Mo2, Mo3 and Mo4 have 4 O at 1.74 to 1.82 Å [MoO₄ tetrahedron, angles 105 to 117°]. O1, O7, O9 and O13 have 1 Mo at 1.77 to 1.80 Å and 1 Bi at 2.30 to 2.45 Å (Mo–O–Bi 135 to 142°). O2, O3, O10, O11, O14 and O15 have 1 Mo at 1.78 to 1.82 Å and 2 Bi (1 at 2.40 to 2.56 and 1 at 2.83 to 2.99 Å). O4, O6, O8 and O12 have 1 Mo at 1.78 to 1.82 Å and 2 Bi at 2.49 to 2.78 Å. O5 and O16 have 1 Mo at 1.74 to 1.75 Å and 1 Bi at 2.58 to 2.83 Å (Mo–O–Bi 132 to 147°). O17 and O18 have 3 Bi at 2.18 to 2.24 Å. The shortest Bi–Bi distance is 3.59 Å, Bi–Mo 3.84 Å and Mo–Mo 3.90 Å.", "Formation energy: −1.850 eV per atom, from rhombohedral Bi (space group R-3m), Mo's fitted energy and O₂'s fitted energy.", "Magnetism: no moments survive from a start with parallel spins.", "Occupations of the d shells' natural orbitals, out of 1 for each spin, with U = 4.38 eV on Mo: Mo1, 0.41, 0.40 × 2, 0.39 × 2 in both spins; Mo2, 0.41 × 2, 0.40, 0.39, 0.38 in both spins; Mo3, 0.41 × 2, 0.40, 0.39 × 2 in both spins; Mo4, 0.41 × 2, 0.40, 0.39 × 2 in both spins.", "Band gap (PBE+U): 2.86 eV, indirect, from the zone-boundary point k = (0, 0, 0.5) to a point near k = (0.5, 0, −0.33). The least direct gap is 2.90 eV, at a point near k = (0.08, 0.06, 0.19). Spin–orbit coupling, which is left out, may narrow this gap. In our tests on 266 insulators with bismuth, pooled over methods from PBE and r²SCAN to hybrids and G₀W₀, it took 0.45 eV off the gap in the median, and up to 1.7. Here k is in the reciprocal axes of the conventional cell."]}, "run_times": {"this_calculation": ["The learned potential PET-MAD, first guess at the structure, which DFT may not use (104 atoms): 50 s on 4 vCPUs (AMD EPYC).", "PBE+U single point, 2 runs (104 atoms): 41 s (8 k-points, spin-polarised) and 70 s (36 k-points) on 16 vCPUs.", "PBE+U relaxation (104 atoms, 8 k-points, 10 steps): 66 s on 16 vCPUs (AMD EPYC).", "PBE+U single point with band energies, 4 runs (104 atoms, 36 k-points): from 62 s (bands at 6 k-points) to 2.8 min (bands at 38 k-points) on 16 vCPUs, summing to 7.9 min.", "Together these used 2.9 vCPU-hours."]}}